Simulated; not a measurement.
{"material": "amorphous SiO₂/largely crystalline HfO₂ with an oxide layer of 75% Ti and 25% Hg", "family": "dipole layers between amorphous silica and largely crystalline hafnia", "design": {"dopant": "Ti", "codopant": "Hg", "share": 25}, "added_cations_1e14_per_cm2": {"Hg": 1.81, "Ti": 5.44}, "method": "Learned potentials made this structure. NEP89 quenched the two films, and PET-MAD relaxed them, and then, with every mass set to 25 u, melted the middle of the stack at 5000 K, held it at 3200 K for 4.5 ps, cooled it to 1400 K in 9 ps and then to 100 K, and relaxed it. r²SCAN at 500 eV (PAW, Γ point, dipole correction) then relaxed it for up to 12 steps, towards 0.12 eV/Å. Atoms tagged 0 stayed where the potentials put them, and those tagged 2 moved as one body. The undoped stacks' and crystalline oxides' values were calculated beforehand in the DFT code, with the same PAW files. A threshold shift is the vacuum step of a blank, which is the same stack with a layer of HfO₂, less this stack's.", "check_against_measurements": "This method missed its check: for six elements, differences between mean shifts were 0.32 V off, where 0.25 was allowed and predicting no change gives 0.44. That supports a large change's direction, and not its size. The other quantities are unchecked. No measured shift was compared for Hg. Measured with Ti alone, in other stacks: about +0.25 V for 1 nm of its oxide (Maeng et al., Applied Physics Letters 96, 082905, 2010).", "limits": "There is no silicon channel, gate metal or fixed charge, and the layer was put at the interface by hand. The potentials have no explicit long-range electrostatics. PET-MAD's energies favour large dipoles more than r²SCAN's do, so it probably exaggerates differences between layers. The slab's free faces can set its gap. The melt's height is fixed by an assumed volume for each oxide, which the added thickness mostly repeats.", "note": "This is one small glass. Its step scatters from glass to glass by 0.6 to 1.2 V, depending on the layer, so only the mean of many is a prediction. A state's shares are as the DFT code divides it among the atoms, and another division would give other shares.", "zero_of_the_shifts": "The blank only adds HfO₂ to HfO₂, which should shift nothing, yet its vacuum step lies 0.26 ± 0.05 V from that of the stack with no layer, for an unknown cause. So the zero of these shifts is unsure by about that much, and those from the blank were mostly more negative than the measured ones.", "threshold_shift_of_all_cells_V": {"mean": -0.39, "standard_error": 0.068, "cells": 112, "mean_from_the_stack_with_no_layer": -0.12}, "r2SCAN": {"vacuum_step_hafnia_less_silica_eV": -2.112, "slab_gap_eV": 2.688, "highest_filled_state_shares": {"O": 0.87, "Si": 0.03, "Hf": 0.01, "Ti": 0.0, "Hg": 0.09}, "lowest_empty_state_shares": {"O": 0.18, "Si": 0.0, "Hf": 0.03, "Ti": 0.79, "Hg": 0.0}, "threshold_shift_V": 1.086, "largest_force_left_eV_per_angstrom": 0.087, "dopants": {"Hg": {"effective_coordination_number": 2.18, "oxygen_bond_angstrom": 2.044, "share_of_its_oxygens_on_Si": 0.25, "share_of_its_oxygens_on_Hf": 0.5}, "Ti": {"effective_coordination_number": 4.6, "oxygen_bond_angstrom": 1.915, "share_of_its_oxygens_on_Si": 0.19, "share_of_its_oxygens_on_Hf": 0.77}}, "Si_O_Si_bridges": 45, "oxygens_on_one_Si": 6, "O_O_bonds": 0}, "structure_from_the_learned_potentials": {"cell_angstrom": [10.5, 10.5, 29.0], "elements": "O Si O Si O O O O O O Si O Si O O O O Si O Si O O O Si O O Si O O O O Si Si Si O O Si O Si O O O O O O O Si Si Si O Si O Si Si O Si O O O O Si O Si Si O O O O O O Si O O Hf O O O O O O O Hf O O Hf O O Hf Hf Hf Hf O O O O O Hf O O O O O Hf O Hf Hf Hf O Hf O Hf Hf O O O Hf O Hf Hf O O O O Hf O O O O O O Hf O O Hf O O Hf O O Hf Hf O O O Ti Ti O O O Ti O O Ti O Hg O Ti O Hg O Ti O O O O O", "tags": "1000110001011011010110111001100111110001110011100010011110000100000001001121121222111222111222112121122121211221121121122122122221122211211222111111111111111111111111", "positions_angstrom": [[0.85, 2.955, 10.514], [8.499, 0.38, 6.484], [6.005, 5.307, 8.076], [9.253, 5.872, 7.019], [7.992, 4.608, 13.441], [6.671, 3.465, 10.174], [2.183, 1.842, 8.264], [8.112, 10.235, 7.927], [0.698, 2.908, 6.344], [4.483, 9.245, 11.909], [9.8, 2.844, 7.191], [2.331, 3.517, 14.366], [0.935, 1.733, 9.433], [5.594, 0.103, 7.457], [4.632, 4.36, 12.361], [8.467, 7.44, 10.712], [1.512, 9.627, 7.933], [5.862, 9.863, 11.36], [10.091, 1.973, 8.528], [9.711, 6.952, 9.79], [4.403, 4.497, 9.746], [7.318, 10.379, 5.472], [7.222, 1.137, 9.552], [3.861, 5.107, 11.175], [5.773, 1.014, 11.544], [7.854, 5.862, 6.186], [1.434, 7.113, 6.17], [9.8, 9.331, 11.999], [3.086, 8.503, 9.774], [1.994, 0.681, 5.904], [9.397, 4.352, 7.557], [8.475, 8.359, 12.049], [0.626, 9.342, 11.034], [0.761, 4.477, 11.149], [7.159, 9.302, 12.148], [3.962, 6.747, 11.481], [5.011, 2.874, 6.269], [5.503, 6.865, 5.968], [4.252, 7.87, 5.976], [6.032, 9.418, 9.78], [1.901, 8.777, 11.927], [0.888, 0.321, 10.321], [9.069, 6.907, 8.282], [4.816, 9.271, 5.26], [0.311, 8.166, 9.925], [2.264, 4.994, 11.046], [8.158, 6.025, 14.198], [2.5, 8.381, 8.325], [2.096, 2.129, 6.66], [8.59, 2.023, 6.461], [3.345, 8.238, 11.334], [5.71, 4.23, 5.688], [5.738, 3.947, 8.952], [8.057, 2.989, 13.56], [10.314, 5.512, 10.267], [6.931, 2.011, 10.86], [7.965, 2.326, 12.068], [1.685, 7.072, 7.789], [0.053, 6.23, 6.051], [9.991, 10.393, 6.178], [1.025, 9.971, 6.403], [8.452, 7.311, 13.268], [6.66, 10.376, 8.639], [6.28, 5.552, 6.475], [3.852, 8.416, 7.443], [5.303, 1.534, 5.387], [3.381, 3.003, 6.235], [5.571, 2.79, 7.813], [1.128, 8.597, 5.575], [8.07, 8.341, 16.36], [5.718, 0.02, 5.834], [2.946, 6.941, 5.484], [1.145, 2.578, 19.784], [8.056, 9.825, 17.881], [6.383, 9.184, 21.92], [2.88, 5.148, 18.097], [8.203, 1.058, 16.529], [6.38, 3.937, 21.921], [9.878, 2.809, 18.04], [8.133, 3.611, 23.732], [8.133, 8.862, 23.733], [4.631, 5.051, 22.214], [0.854, 1.199, 15.888], [1.14, 0.036, 20.078], [9.893, 1.407, 19.627], [9.882, 9.185, 21.916], [1.139, 1.168, 23.679], [8.131, 10.3, 22.206], [1.16, 4.022, 18.29], [2.84, 1.393, 19.554], [8.311, 4.162, 18.349], [9.885, 1.21, 21.725], [4.633, 1.168, 23.679], [2.879, 3.938, 21.922], [8.193, 2.654, 19.851], [10.097, 5.51, 18.054], [4.633, 10.298, 22.207], [4.623, 0.091, 20.043], [1.13, 3.608, 23.74], [1.884, 6.215, 14.742], [0.446, 8.065, 16.794], [6.382, 6.461, 21.73], [2.881, 7.714, 23.311], [8.114, 5.503, 20.062], [2.881, 2.462, 23.306], [2.659, 2.154, 15.752], [9.882, 2.464, 23.307], [4.788, 3.112, 16.451], [1.168, 9.223, 18.338], [1.127, 8.862, 23.734], [1.132, 5.049, 22.214], [10.029, 6.673, 19.733], [5.341, 5.875, 17.736], [2.884, 1.215, 21.719], [4.615, 7.83, 19.891], [2.963, 6.602, 19.566], [4.628, 3.609, 23.735], [6.225, 6.552, 19.524], [4.597, 9.251, 18.391], [9.885, 3.934, 21.92], [8.125, 1.172, 23.677], [1.162, 5.273, 20.063], [1.138, 6.421, 23.683], [1.131, 10.301, 22.206], [2.926, 8.038, 18.079], [2.886, 6.464, 21.727], [2.88, 9.189, 21.924], [9.881, 6.46, 21.73], [8.134, 6.42, 23.685], [6.761, 6.314, 15.014], [6.351, 1.621, 19.627], [6.38, 1.211, 21.721], [4.633, 8.858, 23.733], [6.383, 7.712, 23.311], [10.013, 0.058, 18.1], [8.051, 0.104, 19.901], [9.882, 7.717, 23.309], [4.671, 5.279, 20.08], [1.195, 7.81, 19.814], [6.38, 2.463, 23.304], [8.134, 5.05, 22.212], [4.632, 6.418, 23.689], [2.84, 0.015, 18.044], [4.499, 2.63, 19.547], [6.435, 7.086, 16.604], [4.48, 3.939, 18.059], [6.432, 3.305, 18.264], [9.445, 5.997, 15.234], [6.791, 2.419, 14.467], [0.992, 4.72, 14.474], [8.05, 3.597, 16.388], [6.529, 8.356, 18.441], [9.869, 2.165, 16.06], [9.243, 8.146, 18.715], [3.358, 7.251, 15.581], [3.846, 1.108, 14.666], [6.75, 2.358, 16.317], [0.648, 3.81, 16.198], [4.412, 2.557, 13.285], [0.324, 4.562, 12.713], [9.44, 7.106, 16.78], [7.732, 6.126, 17.659], [6.178, 0.476, 17.927], [2.707, 2.689, 17.801], [9.428, 2.522, 14.311], [4.939, 8.301, 16.399]]}, "structure_after_r2SCAN": {"cell_angstrom": [10.5, 10.5, 29.0], "elements": "O Si O Si O O O O O O Si O Si O O O O Si O Si O O O Si O O Si O O O O Si Si Si O O Si O Si O O O O O O O Si Si Si O Si O Si Si O Si O O O O Si O Si Si O O O O O O Si O O Hf O O O O O O O Hf O O Hf O O Hf Hf Hf Hf O O O O O Hf O O O O O Hf O Hf Hf Hf O Hf O Hf Hf O O O Hf O Hf Hf O O O O Hf O O O O O O Hf O O Hf O O Hf O O Hf Hf O O O Ti Ti O O O Ti O O Ti O Hg O Ti O Hg O Ti O O O O O", "tags": "1000110001011011010110111001100111110001110011100010011110000100000001001121121222111222111222112121122121211221121121122122122221122211211222111111111111111111111111", "positions_angstrom": [[0.877, 2.99, 10.474], [8.499, 0.38, 6.484], [6.005, 5.307, 8.076], [9.253, 5.872, 7.019], [7.909, 4.637, 13.283], [6.658, 3.483, 10.181], [2.183, 1.842, 8.264], [8.112, 10.235, 7.927], [0.698, 2.908, 6.344], [4.478, 9.265, 11.907], [9.8, 2.844, 7.191], [2.266, 3.638, 14.293], [0.942, 1.742, 9.422], [5.594, 0.103, 7.457], [4.606, 4.367, 12.314], [8.452, 7.505, 10.665], [1.512, 9.627, 7.933], [5.844, 9.89, 11.342], [10.091, 1.973, 8.528], [9.707, 6.987, 9.775], [4.382, 4.502, 9.719], [7.318, 10.379, 5.472], [7.209, 1.155, 9.518], [3.845, 5.137, 11.133], [5.736, 1.039, 11.496], [7.854, 5.862, 6.186], [1.434, 7.113, 6.17], [9.801, 9.356, 11.992], [3.082, 8.504, 9.774], [1.994, 0.681, 5.904], [9.397, 4.352, 7.557], [8.458, 8.414, 12.002], [0.63, 9.363, 11.03], [0.748, 4.508, 11.091], [7.16, 9.376, 12.125], [3.976, 6.766, 11.475], [5.011, 2.874, 6.269], [5.503, 6.865, 5.968], [4.252, 7.87, 5.976], [6.023, 9.425, 9.776], [1.9, 8.786, 11.926], [0.902, 0.342, 10.328], [9.069, 6.907, 8.282], [4.816, 9.271, 5.26], [0.319, 8.185, 9.923], [2.243, 5.059, 11.04], [8.05, 6.038, 14.071], [2.5, 8.381, 8.325], [2.096, 2.129, 6.66], [8.59, 2.023, 6.461], [3.345, 8.252, 11.33], [5.71, 4.23, 5.688], [5.738, 3.947, 8.952], [7.985, 3.022, 13.444], [10.299, 5.54, 10.228], [6.907, 2.013, 10.819], [7.978, 2.298, 11.992], [1.685, 7.072, 7.789], [0.053, 6.23, 6.051], [9.991, 10.393, 6.178], [1.025, 9.971, 6.403], [8.386, 7.338, 13.192], [6.66, 10.376, 8.639], [6.28, 5.552, 6.475], [3.852, 8.416, 7.443], [5.303, 1.534, 5.387], [3.381, 3.003, 6.235], [5.571, 2.79, 7.813], [1.128, 8.597, 5.575], [7.904, 8.39, 16.197], [5.718, 0.02, 5.834], [2.946, 6.941, 5.484], [0.966, 2.631, 19.637], [7.881, 9.858, 17.721], [6.202, 9.241, 21.75], [2.712, 5.208, 17.94], [8.03, 1.151, 16.421], [6.2, 3.994, 21.751], [9.71, 2.869, 17.9], [7.953, 3.668, 23.562], [7.952, 8.919, 23.563], [4.45, 5.108, 22.045], [0.754, 1.256, 15.786], [0.968, 0.09, 19.902], [9.716, 1.454, 19.459], [9.701, 9.242, 21.746], [0.959, 1.226, 23.51], [7.951, 10.357, 22.036], [0.995, 4.08, 18.151], [2.673, 1.455, 19.396], [8.132, 4.216, 18.188], [9.704, 1.267, 21.555], [4.453, 1.226, 23.509], [2.698, 3.995, 21.752], [8.02, 2.7, 19.692], [9.926, 5.569, 17.903], [4.453, 10.356, 22.037], [4.442, 0.148, 19.884], [0.949, 3.666, 23.57], [1.709, 6.312, 14.627], [0.249, 8.122, 16.667], [6.202, 6.518, 21.56], [2.701, 7.772, 23.141], [7.936, 5.549, 19.898], [2.701, 2.519, 23.137], [2.554, 2.22, 15.621], [9.702, 2.521, 23.138], [4.623, 3.14, 16.312], [1.015, 9.299, 18.165], [0.947, 8.919, 23.564], [0.951, 5.106, 22.044], [9.85, 6.74, 19.568], [5.175, 5.918, 17.565], [2.704, 1.272, 21.549], [4.443, 7.88, 19.72], [2.789, 6.67, 19.394], [4.447, 3.666, 23.565], [6.056, 6.6, 19.344], [4.44, 9.305, 18.23], [9.704, 3.991, 21.751], [7.944, 1.229, 23.507], [0.987, 5.338, 19.902], [0.958, 6.478, 23.513], [0.95, 10.358, 22.036], [2.763, 8.099, 17.902], [2.706, 6.522, 21.557], [2.7, 9.246, 21.755], [9.701, 6.518, 21.56], [7.953, 6.478, 23.515], [6.642, 6.33, 14.864], [6.18, 1.667, 19.458], [6.2, 1.268, 21.551], [4.453, 8.915, 23.563], [6.202, 7.77, 23.142], [9.837, 0.11, 17.924], [7.879, 0.153, 19.737], [9.702, 7.774, 23.139], [4.498, 5.332, 19.903], [1.019, 7.873, 19.622], [6.199, 2.52, 23.135], [7.953, 5.108, 22.042], [4.452, 6.475, 23.519], [2.684, 0.085, 17.876], [4.336, 2.688, 19.408], [6.266, 7.138, 16.428], [4.316, 3.995, 17.922], [6.263, 3.355, 18.114], [9.316, 5.991, 15.125], [6.679, 2.479, 14.304], [0.876, 4.778, 14.381], [7.885, 3.686, 16.229], [6.353, 8.394, 18.269], [9.761, 2.195, 15.963], [9.021, 8.202, 18.586], [3.199, 7.34, 15.422], [3.68, 1.131, 14.517], [6.602, 2.438, 16.142], [0.504, 3.854, 16.081], [4.276, 2.568, 13.157], [0.244, 4.557, 12.635], [9.264, 7.143, 16.628], [7.563, 6.184, 17.504], [5.991, 0.482, 17.786], [2.557, 2.756, 17.679], [9.332, 2.56, 14.225], [4.793, 8.353, 16.222]]}, "run_times": ["melt and quench of 2 cells with the learned potential PET-MAD, 64 runs (166 atoms): 3,304 to 5,383 s each on 4 vCPUs (AMD EPYC, Intel Xeon).", "r²SCAN relaxation, 123 runs (166 atoms): 114 to 1,283 s each on 16 vCPUs (AMD EPYC, Intel Xeon).", "HSE06 single point, 4 runs (166 atoms): 434 to 530 s each on 16 vCPUs (AMD EPYC)."]}